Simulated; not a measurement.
{"formula": "AgAuBr2Cl2", "space_group": "C2/c", "property": "band gap", "method": {"name": "HSE06, without phonons or spin–orbit coupling, but for the values that name the coupling", "program": "dft", "known_error": "In our one test on a compound with trivalent Cu, Ag or Au, the mixed-valent AgO, HSE06's gap was a few tenths of an eV narrower than the measured one, though it often overstates other metals' gaps between d levels."}, "notes": ["HSE06's band edges were sought on its k-mesh, at points where the ground state's bands lie at or near their edges, and where its own levels pointed to a narrower gap. So a place that symmetry doesn't fix is usually taken from those bands, and is only rough.", "The change that spin–orbit coupling makes to the gap is from HSE06 made self-consistent with it.", "Coordinates of k are in the reciprocal axes of the conventional cell."], "values": {"band_gap_eV": 1.62, "gap_type": "indirect", "valence_top_at": "near k = (0, 0.16, 0)", "conduction_bottom_at": "zone-boundary point k = (1, 0, 0)", "least_direct_gap_eV": 1.78, "least_direct_gap_at": "zone-boundary point k = (1, 0, 0)", "band_gap_with_spin_orbit_eV": 1.66, "least_direct_gap_with_spin_orbit_eV": 1.8}, "structure": {"cell": {"a": 12.76, "b": 4.107, "c": 13.23, "beta": 116.72}, "sites": [["Ag", "4e", 0, 0.5271, 0.25], ["Au", "4a", 0, 0, 0], ["Br", "8f", 0.1441, 0.3355, 0.1542], ["Cl", "8f", 0.117, 0.0177, 0.9081]], "relaxed_in": "r²SCAN+rVV10", "starting_structure": "a calculated one, made by putting other elements into a structure from the Materials Project or the Crystallography Open Database and relaxing it with the learned potential PET-OMat"}, "ground_state": {"method": "r²SCAN+rVV10", "program": "dft", "energy_above_hull_meV_per_atom": 0, "band_gap_eV": 0.76, "band_gap_with_spin_orbit_eV": 0.78, "magnetic_order": "none"}, "notes_on_the_results": {"notes": ["In hindsight, the test on AgO probably shows no error of HSE06's."]}, "run_times": {"this_property": ["HSE06 single point with band energies, 2 runs (12 atoms): 19 s (25 k-points, bands at 2 k-points) and 39 s (54 k-points, bands at 7 k-points) on 16 vCPUs (Intel Xeon).", "HSE06+SOC single point with band energies (12 atoms, 25 k-points, bands at 2 k-points): 83 s on 32 vCPUs (Intel Xeon).", "Together these used 60 vCPU-minutes."]}}